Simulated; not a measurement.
{"formula": "KCdTiCl6", "space_group": "C2/c", "property": "altermagnetism and spin splitting", "method": {"name": "r²SCAN+U+rVV10 (U = 1.4 eV on Ti)", "program": "dft", "known_error": "Its classing of a given order agreed with a second analysis for all 137 antiferromagnets in our tests, so it is as sure as the calculated order and structure."}, "notes": ["These values belong to the calculated collinear order, which may well not be the real one, and another order would have others.", "In the calculated order, spins are opposed in half of the Ti–Ti pairs at 6.61 Å and in all at 6.65 Å. The real crystal's pattern can be another.", "The remaining notes are on the crystal's structure and ground state.", "In our tests on five chlorides and bromides, the gap in r²SCAN with a U was up to 1.5 eV too narrow.", "r²SCAN+U+rVV10 can choose the wrong magnetic order, or give one to a crystal that really has none.", "A U can give moments to a compound with one d electron that really has none, as it does the metal SrVO₃, and VO₂, whose ions really pair.", "With a U, an order of the d orbitals can distort a crystal far more than it really does."], "caution": "The crystal's structure or ground state is in some doubt; see the notes after the results.", "structure": {"cell": {"a": 6.649, "b": 11.421, "c": 13.093, "beta": 90.42}, "sites": [["K", "4a", 0, 0, 0], ["Cd", "4e", 0, 0.3279, 0.25], ["Ti", "4e", 0, 0.6657, 0.25], ["Cl", "8f", 0.1297, 0.4921, 0.8578], ["Cl", "8f", 0.1693, 0.1917, 0.8584], ["Cl", "8f", 0.204, 0.1804, 0.361]], "relaxed_in": "r²SCAN+U+rVV10 (U = 1.4 eV on Ti)", "starting_structure": "a calculated one from the Alexandria database"}, "values": {"is_altermagnet": false, "largest_spin_moment_within_a_sphere_μB": 0.84}, "ground_state": {"method": "r²SCAN+U+rVV10", "program": "dft", "energy_above_hull_meV_per_atom": 16, "magnetic_order": "antiferromagnetic", "kind_of_order_is_decided_in_this_method": false}, "notes_on_the_results": {"notes": ["It isn't an altermagnet, since a translation takes one spin's atoms to the other's, which makes the two spins' bands the same at every k-point. None of the orders that were searched is one.", "The remaining notes are on the crystal's structure and ground state.", "The crystal's relaxation began in space group P-31c with 18 atoms in the primitive cell, and didn't keep that symmetry.", "The magnetic order is undecided, since the lowest states are too close to rank with confidence.", "The gap depends on the order: in r²SCAN+U+rVV10 and on the same k-points, another state, with a net moment of 1.0 μB per formula unit, has a gap that is 0.13 eV narrower."]}}